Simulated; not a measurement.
{"formula": "Hf4MnCu", "space_group": "P4/mmm", "property": "orbital make-up of the electronic states", "method": {"name": "r²SCAN, with Löwdin's projections of the states", "program": "our DFT code", "known_error": "In our tests on 61 crystals, our DFT code and VASP agreed within 0.05 eV on a centre and 1 point on a share nine times in ten, but another choice of orbitals often changes a share by 10 to 60% of itself, and typically moves a centre by 0.1 eV, or by 0.3 for an early metal's d and 0.7 for a metal's p."}, "notes": ["Our DFT code projects the states on free atoms' orbitals, made orthogonal by Löwdin's method, and our own script averages over energy, so counts and shares are approximate.", "A shell's centre is the mean energy of the middle 80% of its filled states, over all its element's atoms, and its marks are the means around their 10% and 90% points. Its count includes its share of the bonds, so a formally empty shell has one too.", "Energies are from the Fermi level, and states are counted down to −12 eV, or −17 for Hf 5d. A shell may have gaps between its marks, so its centre is a mean and needn't be a level. Weight in a distant band can pull a mark far out, and the centre too.", "Densities of states are of both spins, and are converged to about 5%, except beside narrow peaks and in dips. Those at the Fermi level are averaged over about 0.1 eV, so beside a steep edge they take in its tail.", "The rest of the states lies in shells that aren't named, such as most elements' outer s, or in no orbital, as between the atoms. Most metals' empty p shells aren't projected on, so their neighbours' counts and shares take in part of that weight.", "These states are calculated without spin–orbit coupling, which would split Hf 5d.", "The remaining notes are on the crystal's structure and ground state.", "r²SCAN can give a metal moments that are too large, or that the real one lacks, and can choose the wrong order."], "structure": {"cell": {"a": 3.151, "c": 11.566}, "sites": [["Hf", "2g", 0, 0, 0.3498], ["Hf", "2h", 0.5, 0.5, 0.1657], ["Mn", "1a", 0, 0, 0], ["Cu", "1d", 0.5, 0.5, 0.5]], "relaxed_in": "r²SCAN", "starting_structure": "a calculated one from the Alexandria database"}, "values": {"filled_shells": {"Hf 5d": {"electrons_per_atom": 3.2, "centre_eV": -1.75, "lower_mark_eV": -4.0, "upper_mark_eV": -0.4}, "Mn 3d": {"electrons_per_atom": 5.5, "centre_eV": -2.79, "lower_mark_eV": -3.8, "upper_mark_eV": -0.9}, "Cu 3d": {"electrons_per_atom": 9.6, "centre_eV": -3.54, "lower_mark_eV": -4.1, "upper_mark_eV": -2.5}}, "states_at_the_fermi_level_per_eV_per_atom": 0.68, "mean_states_per_eV_per_atom_in_ranges_from_the_fermi_level": {"−1.5 to 0 eV": 0.97, "−0.3 to 0 eV": 0.67, "0 to 0.3 eV": 0.75, "0 to 1.5 eV": 0.86}, "shares_at_the_fermi_level_percent": {"Hf 5d": 56, "Mn 3d": 15, "Cu 3d": 2, "the rest": 27}, "states_at_the_fermi_level_per_eV_per_atom_of_its_element": {"Hf 5d": 0.57, "Mn 3d": 0.63, "Cu 3d": 0.07}}, "ground_state": {"method": "r²SCAN", "program": "our DFT code", "energy_above_hull_meV_per_atom": 52, "magnetic_order": "ferromagnetic"}, "notes_on_the_results": {"notes": ["Within 1.5 eV of the Fermi level the density of states, per eV and atom and averaged over about 0.1 eV, is highest (1.42) at −0.90 eV. It stays above half of that from −1.93 to −0.23 eV, which reaches beyond those 1.5 eV. Within 1.5 eV of the Fermi level it is lowest (0.64) at −0.15 eV."]}, "run_times": {"this_property": ["Our DFT code, r²SCAN single point with density of states (6 atoms, 363 k-points, 2,646-point k-mesh for the density of states, spin-polarised): 28 s on 16 vCPUs (AMD EPYC)."]}}